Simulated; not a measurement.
{"formula": "Y6Bi5Se", "space_group": "C2/m", "property": "optical response and colour of a metal", "method": {"name": "r²SCAN+rVV10", "program": "dft", "known_error": "In our tests on 21 metals, its reflectance near 633 nm missed the measured one by 4 percentage points in the median, but by 19 to 28 in copper, TiN and AuAl₂, and in an earlier test by 38 in VN."}, "notes": ["The spectrum is that of independent particles, without local fields or spin–orbit coupling. The free electrons' damping isn't calculated, but taken as 0.1 eV. The transitions between bands are smeared by 0.1 eV, and their lifetimes, which would smooth peaks and dips, are left out.", "A reflectance is a flat surface's at normal incidence, and the colour is that of its mirror reflection in daylight. They and ε are means over polarisations. The film is free-standing and has that mean ε, and the sunlight is AM1.5G. The sphere is far smaller than the wavelength, and a value for a range is a mean over photon energy.", "The lowest plasmon is taken as the first energy at which ε₁ rises through zero with an ε₂ under 2, or under 5 if that zero is sharp. The strongest peak of energy loss can lie far higher."], "structure": {"cell": {"a": 7.605, "b": 13.168, "c": 7.603, "beta": 109.45}, "sites": [["Y", "4i", 0.2574, 0, 0.7498], ["Y", "8j", 0.2441, 0.3372, 0.7447], ["Bi", "2a", 0, 0, 0], ["Bi", "4g", 0, 0.3301, 0], ["Bi", "4h", 0, 0.166, 0.5], ["Se", "2d", 0, 0.5, 0.5]], "relaxed_in": "r²SCAN+rVV10", "starting_structure": "a calculated one from the Alexandria database"}, "values": {"unscreened_plasma_energy_of_free_electrons_eV": 2.95, "least_unscreened_plasma_energy_over_polarisations_eV": 2.88, "polarisation_of_plasmon_and_onset": "none, as they are those of the mean ε", "lowest_plasmon_eV": 0.74, "interband_onset_eV": null, "width_of_clear_window_above_plasmon_eV": 0.04, "reflectance_percent": {"450 nm": 39, "550 nm": 41, "633 nm": 40, "650 nm": 40}, "permittivity_at_633_nm": {"ε1": 11, "ε2": 12}, "interband_ε2": {"0.5 eV": 1.3, "0.75 eV": 0.8, "1 eV": 3.3, "1.25 eV": 7.5, "1.5 eV": 8.7, "2 eV": 12, "3 eV": 12, "5 eV": 9.5}, "colour_CIELAB": {"L*": 70, "a*": -1, "b*": 1, "C*": 1}, "sunlight_absorbed_by_an_opaque_piece_percent": 61, "daylight_through_a_10_nm_film_percent": 32, "width_of_hyperbolic_range_eV": 0.0, "absorption_of_a_small_sphere_in_water_um2_per_um3": {"400 to 700 nm": 11, "700 to 1350 nm": 3.8}, "mean_interband_ε2_from_800_to_2500_nm": 4.3}, "ground_state": {"method": "r²SCAN+rVV10", "program": "dft", "energy_above_hull_meV_per_atom": 5, "magnetic_order": "none"}, "notes_on_the_results": {"notes": ["The free electrons' plasma energy is 2.95 eV (3.0 at 41° from a, 2.9 at 22° from c and 2.9 along b). With the transitions between bands, the lowest plasmon lies at 0.74 eV, where the mean ε₁ rises through zero and ε₂, with the free electrons' part, is 2.9. With such a loss a zero counts only if its width is under a fifth of its energy, and this one's width is 0.10 eV, which depends on the assumed damping.", "Up to 8 eV, the mean ε₂ of the transitions between bands has a local peak of 13 at 2.2 eV. It is already over 1 at 0.3 eV, the lowest energy that is looked at, so no onset is given. But it falls under 1 higher up. Counting only energies below 5 eV, it stays there longest from 0.55 eV, and that stretch ends at 0.78 eV. It stays under 1 from the plasmon up to 0.78 eV, which is a clear window of 0.04 eV, less than the transitions are smeared by.", "Between 0.5 and 5 eV, a small sphere of it in water absorbs with its most prominent peak at 0.69 eV, where its cross-section for each volume is 23 μm² per μm³ and ε is −3.1 + 3.2i for the polarisation that absorbs most. By 5 eV that cross-section has risen further, to 53. The sphere's plasmon needs ε₁ near −3.5 and a small ε₂.", "From 4.63 eV to 4.68 eV, ε₁ is negative for one polarisation and positive for another. But to count as hyperbolic it has to be larger in size than ε₂ in both, and no such range is 0.05 eV wide. Within that stretch it comes nearest at 4.65 eV, where ε is −0.28 + 11i at 32° from a and 0.21 + 11i at 52° from c."]}, "run_times": {"this_property": ["r²SCAN+rVV10 single point with independent-particle optics (12 atoms, 192 k-points, 96-point k-mesh for the optics, 207 bands, k·p interpolation between the k-points): 78 s on 16 vCPUs (AMD EPYC)."]}}